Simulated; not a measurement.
{"formula": "Sr2FeZrO6", "space_group": "Fm-3m", "property": "magnetic ground state among collinear orders", "method": {"name": "r²SCAN+U (U = 2.5 eV on Fe)", "program": "dft", "known_error": "On oxides and halides with a U in our tests, it told rightly whether a magnet has a net moment or is an antiferromagnet in 158 of 184, missed measured ordered moments by 0.3 μB on average, and gave an order to 10 of 11 that really have none. Its competing phases and elements may have used any of our builds. Put on one zero, their energies agreed within 0.13 meV per atom in nine of ten, but about one magnetic run in fifty ended in another state."}, "notes": ["The moments are spins alone, and a site's is that within a sphere whose radius is about 0.4 of its atom's shortest bond."], "caution": "Some of these results are doubtful; see the notes after them.", "structure": {"cell": {"a": 7.987}, "sites": [["Sr", "8c", 0.25, 0.25, 0.25], ["Fe", "4a", 0, 0, 0], ["Zr", "4b", 0.5, 0.5, 0.5], ["O", "24e", 0.2422, 0, 0]], "relaxed_in": "r²SCAN+U (U = 2.5 eV on Fe)", "starting_structure": "a calculated one from the Materials Project"}, "values": {"magnetic_order": "antiferromagnetic", "kind_of_order_is_decided_in_this_method": true, "net_moment_μB_per_formula_unit": 0.0, "site_moments_μB": {"Fe": [3.55, -3.55]}, "list_of_orders": [{"order": "the ground state's order (spins opposed in 2/3 of the Fe–Fe pairs at 5.65 Å)", "energy_meV_per_magnetic_atom": -10.0}, {"order": "parallel spins", "energy_meV_per_magnetic_atom": 0}, {"order": "spins opposed in half of the Fe–Fe pairs at 5.65 Å", "energy_meV_per_magnetic_atom": 263}, {"order": "no moments", "energy_meV_per_magnetic_atom": 2282}]}, "ground_state": {"method": "r²SCAN+U", "program": "dft", "energy_above_hull_meV_per_atom": 53}, "notes_on_the_results": {"notes": ["By their coarse meshes of k-points, the list's energies can be several meV off.", "Spins are opposed in 2/3 of the Fe–Fe pairs at 5.65 Å and in none at 7.99 Å. The spins form alternating (100) layers, 4.0 Å apart.", "This is the lowest state found from four collinear starts. The list's distances and energies, per Fe, are from rougher runs with fewer k-points, on the structure relaxed from parallel spins. With the full k-points, and relaxed only where that promised a gain, this state lies 10.3 meV per Fe below parallel spins. Relaxing this order promised next to no gain, so its structure is the one to which the parallel start relaxed.", "The Fe ions lie on a symmetry axis and, by a rough count from the net moment, may have their d level partly filled, and no run started from a Jahn–Teller distortion that alternates from ion to ion. So r²SCAN+U could have missed a gap that needs such a distortion, or an order of the orbitals or charges.", "The electrons with a U may settle in several states, and this is the lowest that a search found in this cell.", "The crystal comes out as a metal with its U, which suits insulators: a U favours moments, and an order of charges or orbitals that would open a gap can be missed."]}}